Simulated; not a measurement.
{"series": "Hyperfine couplings: pairs of H in oxygen vacancies in amorphous In–Ga oxide (In:Ga = 1:2)", "what_changes": "the site", "about": "These values are gathered from the members' own records, and the series may have further members that aren't given here. A pair of members is compared in the methods that have both. The methods disagree on it if two put it in opposite orders, each by more than any stated margin, and it's otherwise too close to tell if one is within that margin. Signs are counted likewise. A percentage is null where the mean size is within the margin. Agreement between methods doesn't show that they're right.", "quantities": [{"quantity": "¹H's isotropic coupling at an H that isn't a hydroxyl's at charge +1 (with a neutral H atom or a hole on O), in MHz", "methods_and_checks": ["Plane-wave PAW DFT in VASP 6.6.1, with the potentials In_d, Ga_d_GW, Zn, O and H, at 450 eV, in a periodic amorphous cell of about 72 metal atoms, made self-consistent at the one k-point (¼, ¼, ¼). Each run begins with a rough one in PBEsol, which in a charged cell gives a BRMIX warning, as it starts from neutral atoms. Every run is a single point at a structure that r²SCAN relaxed in our DFT code, in a cell that a learned potential had quenched. A defect's structure is a minimum from a search about one site. It needn't be the lowest there, nor its charge the stable one. The cell has one defect for about 100 O, and a uniform background cancels any charge. Its O are matched to the perfect film's by the least movement, which also names any vacant site, and a distance from the defect is from the nearest of that site and its H. r²SCAN and LAK are meta-GGAs, and HSE06 is a screened hybrid. A hyperfine coupling, as ESR or ENDOR sees it, is between the cell's one unpaired electron and a nucleus, with the atoms at rest, scalar relativity and no spin–orbit coupling. It has an isotropic (Fermi contact) part and a dipolar one, and its principal values include both. The core's polarisation is included for O, and left out for the metals. The nuclear g-factors are 5.586 for ¹H, −0.758 for ¹⁷O, 1.231 for ¹¹⁵In, 1.344 for ⁶⁹Ga and 0.350 for ⁶⁷Zn, from PySCF's table. An atom's spin is that within its own sphere, so the atoms' spins add up to less than one, and H's small sphere holds only about 37% of a neutral H atom's. The spread is the share of the atoms over which the spin lies, by the participation ratio of their spins' sizes. The pattern's standard deviation is that in field of all the ESR lines together, resolved splittings included, from the couplings of all the cell's In, Ga and H, taken as those isotopes, over all directions, at a g of 2 and in a much greater field. It isn't one line's width, and where one nucleus gives most of it, ESR may see separate lines. In, Ga and Zn count as bonded to O within 2.65, 2.35 and 2.5 Å, and to H within 2.45, 2.2 and 2.25, and H to O within 1.3. Such a form is almost never the stable one, and many sites have none. Of about 2,100, 99% lay over the mean of the two neighbouring charges in HSE06, and a neutral H atom by 1.7 to 3.2 eV. In eight small radicals in r²SCAN, each element's largest principal values were on average within 3% of those of PySCF with all electrons. In another, whose spin lies in a p orbital of O, r²SCAN's isotropic part there was 50% too large, and HSE06's 4%. At a Zn with spin in its d shell, the core's term that is left out can exceed the isotropic coupling. In six defects' cells in r²SCAN, four k-points moved the largest isotropic coupling by at most 3%, though in three the gap closed, so a larger cell, which wasn't tried, might not hold the electron so. LAK's and HSE06's values are at r²SCAN's structure, and would differ at their own. No second code has repeated a film. Against the largest principal values at ten nuclei, of interstitial Zn in ZnSe, H in CaF₂, muonium in MgO and the radicals ZnH, GaO and InO, HSE06's median miss was 5%, with eight within 30%, which passes our bars of 15% and three quarters. r²SCAN's was 5%, and LAK's 6%. But the only Ga and In among them, in GaO and InO, were 46 and 68% too small in HSE06, 30 and 44% in r²SCAN, and 10 and 12% in LAK. We found no measured coupling of a vacancy, or in a film."], "members": [{"r²SCAN": 23.0, "LAK": 22.0, "HSE06": 19.0}, {"r²SCAN": 797.0, "LAK": 802.0, "HSE06": 757.0}], "agreement": {"margin": 10.0, "all methods": {"on_each_member's_sign": {"agree": 2, "disagree": 0}, "on_each_pair's_order": {"agree": 1, "disagree": 0}}, "LAK against r²SCAN": {"on_each_member's_sign": {"agree": 2, "disagree": 0}, "on_each_pair's_order": {"agree": 1, "disagree": 0}, "mean_difference": 2.0, "mean_absolute_difference_as_percent_of_the_mean_size": 0.7, "mean_absolute_difference_in_changes_between_members_as_percent_of_their_mean_size": 0.8}, "HSE06 against r²SCAN": {"on_each_member's_sign": {"agree": 2, "disagree": 0}, "on_each_pair's_order": {"agree": 1, "disagree": 0}, "mean_difference": -22.0, "mean_absolute_difference_as_percent_of_the_mean_size": 5.4, "mean_absolute_difference_in_changes_between_members_as_percent_of_their_mean_size": 4.7}}}, {"quantity": "¹H's isotropic coupling at an H that isn't a hydroxyl's at charge +1 (with one electron trapped on metals), in MHz", "methods_and_checks": ["Plane-wave PAW DFT in VASP 6.6.1, with the potentials In_d, Ga_d_GW, Zn, O and H, at 450 eV, in a periodic amorphous cell of about 72 metal atoms, made self-consistent at the one k-point (¼, ¼, ¼). Each run begins with a rough one in PBEsol, which in a charged cell gives a BRMIX warning, as it starts from neutral atoms. Every run is a single point at a structure that r²SCAN relaxed in our DFT code, in a cell that a learned potential had quenched. A defect's structure is a minimum from a search about one site. It needn't be the lowest there, nor its charge the stable one. The cell has one defect for about 100 O, and a uniform background cancels any charge. Its O are matched to the perfect film's by the least movement, which also names any vacant site, and a distance from the defect is from the nearest of that site and its H. r²SCAN and LAK are meta-GGAs, and HSE06 is a screened hybrid. A hyperfine coupling, as ESR or ENDOR sees it, is between the cell's one unpaired electron and a nucleus, with the atoms at rest, scalar relativity and no spin–orbit coupling. It has an isotropic (Fermi contact) part and a dipolar one, and its principal values include both. The core's polarisation is included for O, and left out for the metals. The nuclear g-factors are 5.586 for ¹H, −0.758 for ¹⁷O, 1.231 for ¹¹⁵In, 1.344 for ⁶⁹Ga and 0.350 for ⁶⁷Zn, from PySCF's table. An atom's spin is that within its own sphere, so the atoms' spins add up to less than one, and H's small sphere holds only about 37% of a neutral H atom's. The spread is the share of the atoms over which the spin lies, by the participation ratio of their spins' sizes. The pattern's standard deviation is that in field of all the ESR lines together, resolved splittings included, from the couplings of all the cell's In, Ga and H, taken as those isotopes, over all directions, at a g of 2 and in a much greater field. It isn't one line's width, and where one nucleus gives most of it, ESR may see separate lines. In, Ga and Zn count as bonded to O within 2.65, 2.35 and 2.5 Å, and to H within 2.45, 2.2 and 2.25, and H to O within 1.3. Such a form is almost never the stable one, and many sites have none. Of about 2,100, 99% lay over the mean of the two neighbouring charges in HSE06, and a neutral H atom by 1.7 to 3.2 eV. In eight small radicals in r²SCAN, each element's largest principal values were on average within 3% of those of PySCF with all electrons. In another, whose spin lies in a p orbital of O, r²SCAN's isotropic part there was 50% too large, and HSE06's 4%. At a Zn with spin in its d shell, the core's term that is left out can exceed the isotropic coupling. In six defects' cells in r²SCAN, four k-points moved the largest isotropic coupling by at most 3%, though in three the gap closed, so a larger cell, which wasn't tried, might not hold the electron so. LAK's and HSE06's values are at r²SCAN's structure, and would differ at their own. No second code has repeated a film. Against the largest principal values at ten nuclei, of interstitial Zn in ZnSe, H in CaF₂, muonium in MgO and the radicals ZnH, GaO and InO, HSE06's median miss was 5%, with eight within 30%, which passes our bars of 15% and three quarters. r²SCAN's was 5%, and LAK's 6%. But the only Ga and In among them, in GaO and InO, were 46 and 68% too small in HSE06, 30 and 44% in r²SCAN, and 10 and 12% in LAK. We found no measured coupling of a vacancy, or in a film."]}]}